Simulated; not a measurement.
{"formula": "YNi4Al", "space_group": "F-43m", "property": "optical response and colour of a metal", "method": {"name": "r²SCAN", "program": "dft", "known_error": "In our tests on 21 metals, its reflectance near 633 nm missed the measured one by 4 percentage points in the median, but by 19 to 28 in copper, TiN and AuAl₂, and in an earlier test by 38 in VN."}, "notes": ["The spectrum is that of independent particles, without local fields or spin–orbit coupling. The free electrons' damping isn't calculated, but taken as 0.1 eV. The transitions between bands are smeared by 0.1 eV, and their lifetimes, which would smooth peaks and dips, are left out.", "A reflectance is a flat surface's at normal incidence, and the colour is that of its mirror reflection in daylight. They and ε are means over polarisations. The film is free-standing and has that mean ε, and the sunlight is AM1.5G. The sphere is far smaller than the wavelength, and a value for a range is a mean over photon energy.", "The lowest plasmon is taken as the first energy at which ε₁ rises through zero with an ε₂ under 2, or under 5 if that zero is sharp. The strongest peak of energy loss can lie far higher. Over 8 eV ε₁ often grazes zero, so the plasmon can be many eV wide, and another zero could have counted. Its energy hasn't been tested against measurement."], "structure": {"cell": {"a": 6.864}, "sites": [["Y", "4a", 0, 0, 0], ["Ni", "16e", 0.6233, 0.6233, 0.6233], ["Al", "4c", 0.25, 0.25, 0.25]], "relaxed_in": "r²SCAN", "starting_structure": "a calculated one from the Alexandria database"}, "values": {"unscreened_plasma_energy_of_free_electrons_eV": 3.36, "lowest_plasmon_eV": 14.77, "interband_onset_eV": null, "reflectance_percent": {"450 nm": 47, "550 nm": 47, "633 nm": 60, "650 nm": 62}, "permittivity_at_633_nm": {"ε1": -6.9, "ε2": 13}, "interband_ε2": {"0.5 eV": 137, "0.75 eV": 53, "1 eV": 50, "1.25 eV": 40, "1.5 eV": 32, "2 eV": 12, "3 eV": 10, "5 eV": 9.5}, "plasmonic_quality_−ε1/ε2_at_633_nm": 0.54, "colour_CIELAB": {"L*": 76, "a*": 5, "b*": 3, "C*": 6}, "sunlight_absorbed_by_an_opaque_piece_percent": 38, "daylight_through_a_10_nm_film_percent": 33, "absorption_of_a_small_sphere_in_water_um2_per_um3": {"400 to 700 nm": 20, "700 to 1350 nm": 4.0}, "mean_interband_ε2_from_800_to_2500_nm": 54}, "ground_state": {"method": "r²SCAN", "program": "dft", "energy_above_hull_meV_per_atom": 94, "magnetic_order": "none"}, "notes_on_the_results": {"notes": ["The mean ε₁ first rises through zero at 0.29 eV, but with an ε₂ of 115 that is too damped to count as a plasmon. The lowest zero that is sharp, or has little loss, is the plasmon at 14.77 eV.", "Up to 8 eV, the mean ε₂ of the transitions between bands has local peaks of 142 at 0.5 eV and 14 at 4.1 eV. It is already over 1 at 0.3 eV, the lowest energy that is looked at, so no onset is given. A clear window, in which it stays under 1 just above the plasmon, is looked for only where the plasmon lies under 5 eV.", "Between 0.5 and 5 eV, a small sphere of it in water absorbs with its most prominent peak at 3.08 eV, where its cross-section for each volume is 30 μm² per μm³ and ε is −0.14 + 9.6i. By 5 eV that cross-section has risen further, to 54. The sphere's plasmon needs ε₁ near −3.5 and a small ε₂.", "The remaining notes are on the crystal's structure and ground state.", "The crystal lies 94 meV per atom above another structure of this formula, one built by analogy with a form of TbNi₄Al, in space group Cmmm."]}, "run_times": {"this_property": ["r²SCAN single point with independent-particle optics (6 atoms, 9×9×9 k-mesh, 95 bands, k·p interpolation between the k-points): 23 s on 4 vCPUs (AMD EPYC)."]}}